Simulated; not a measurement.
{"formula": "Ba3YGa2O8", "space_group": "C2/m", "property": "relaxed structure and formation energy", "method": {"name": "r²SCAN", "program": "dft", "known_error": "On oxides and halides in our tests, it missed measured formation enthalpies by 0.07 eV per atom and volumes by 1% on average. Its competing phases and elements may have used any of our builds. Put on one zero, their energies agreed within 0.13 meV per atom in nine of ten, but about one magnetic run in fifty ended in another state."}, "notes": ["A learned potential took the relaxation's first steps, and DFT finished it. No distortion of lower symmetry was looked for, except any that an order of spins or orbitals brings, so the crystal may be unstable against one.", "The hull is built from a list of measured and predicted phases of these elements, in the same method. Most of those were relaxed by a learned potential and then loosely by DFT, which in a few left the potential's cell as it was.", "In our tests the cohesive energies of 22 transition metals missed by 0.4 eV per atom on average, and a compound carries its elements' errors in proportion.", "A label such as Ba1 counts that element's sites, in the structure's order.", "The formation energy is relative to bcc Ba, hcp Y (ferromagnetic in r²SCAN, unlike the real metal; the moments lower that metal by about 40 meV per Y atom), α-Ga and O₂ molecules.", "Our list of phases has no other structure of this formula, so none was compared.", "Where the moments lie on non-metals, the gap in r²SCAN can be far narrower than a hybrid functional's.", "r²SCAN can choose the wrong magnetic order, or give one to a crystal that really has none."], "caution": "Some of these results are doubtful; see the notes after them.", "structure": {"cell": {"a": 10.338, "b": 5.925, "c": 7.494, "beta": 93.89}, "sites": [["Ba", "2a", 0, 0, 0], ["Ba", "4i", 0.3319, 0, 0.3378], ["Y", "2c", 0, 0, 0.5], ["Ga", "4i", 0.3373, 0, 0.7759], ["O", "4i", 0.1605, 0, 0.7247], ["O", "4i", 0.3894, 0, 0.015], ["O", "8j", 0.0996, 0.2522, 0.3386]], "relaxed_in": "r²SCAN", "before_relaxation": {"source": "a calculated one from the Alexandria database", "space_group": "P-3m1", "cell": {"a": 6.02, "c": 7.649}, "sites": [["Ba", "1a", 0, 0, 0], ["Ba", "2d", "1/3", "2/3", 0.3448], ["Y", "1b", 0, 0, 0.5], ["Ga", "2d", "1/3", "2/3", 0.7807], ["O", "2d", "1/3", "2/3", 0.0185], ["O", "6i", 0.1695, 0.8305, 0.6813]]}}, "values": {"formation_energy_eV_per_atom": -2.726, "energy_above_hull_meV_per_atom": 66, "cohesive_energy_eV_per_atom": 5.49, "band_gap_eV": 1.38, "gap_is_direct": false, "least_direct_gap_eV": 1.52, "density_g_per_cm3": 5.57, "volume_Å3_per_atom": 16.35, "magnetic_order": "ferromagnetic", "kind_of_order_is_decided_in_this_method": false, "net_moment_μB_per_formula_unit": 1.0, "dimensions_of_bonding": 3, "is_polar": false, "nearest_neighbours_Å": {"Ga–O": 1.84, "Y–O": 2.22, "Ba–O": 2.53}, "neighbours": {"Ba1": "10 O (2 at 2.73, 4 at 3.06 and 4 at 3.18 Å, the nearest two 180° apart)", "Ba2": "9 O at 2.53 to 3.13 Å [1 more O at 3.50 Å]", "Y": "6 O (4 at 2.22 and 2 at 2.28 Å) [YO₆ octahedron, angles 85 to 95°]", "Ga": "4 O at 1.84 Å [GaO₄ tetrahedron, angles 106 to 115°]", "O1": "1 Ga at 1.84 Å, 1 Y at 2.28 Å and 3 Ba (1 at 2.73 and 2 at 3.00 Å)", "O2": "1 Ga at 1.84 Å and 3 Ba (1 at 2.53 and 2 at 3.18 Å)", "O3": "1 Ga at 1.84 Å, 1 Y at 2.22 Å and 4 Ba at 2.83 to 3.13 Å"}, "shortest_distances_of_other_pairs_Å": {"Ba–Ga": 3.28, "Ba–Y": 3.6, "Y–Ga": 3.93}, "lowest_mixture_of_other_formulas": [{"formula": "Ba6Y2Ga4O15", "space_group": "P2/c", "share_of_atoms": 0.643, "formation_energy_eV_per_atom": -2.887, "structure_is_from": "the Materials Project"}, {"formula": "Ba3Ga4O9", "space_group": "P-1", "share_of_atoms": 0.191, "formation_energy_eV_per_atom": -2.528, "structure_is_from": "the Materials Project"}, {"formula": "BaO2", "space_group": "I4/mmm", "share_of_atoms": 0.107, "formation_energy_eV_per_atom": -2.087, "structure_is_from": "the Materials Project"}, {"formula": "Y2O3", "space_group": "Ia-3", "share_of_atoms": 0.059, "formation_energy_eV_per_atom": -3.871, "structure_is_from": "the Materials Project"}], "energy_above_that_mixture_meV_per_atom": 66}, "notes_on_the_results": {"notes": ["The crystal's relaxation began in space group P-3m1 with 14 atoms in the primitive cell, and didn't keep that symmetry.", "Through its 10 O, Ba1 shares faces with 4 Ba and 2 Y, edges with 4 Ba and 4 Ga, and corners with 4 Ba and 2 Ga. Through its 9 O, Ba2 shares faces with 3 Ba and 2 Y, edges with 3 Ba, 1 Y and 4 Ga, and corners with 8 Ba and 1 Ga. Through its 6 O, Y shares faces with 6 Ba, edges with 2 Ba, and corners with 6 Ga. Through its 4 O, Ga shares edges with 6 Ba, and corners with 2 Ba and 3 Y.", "The magnetic order is undecided, since the lowest states are too close to rank with confidence.", "The gap depends on the order: in r²SCAN and on the same k-points, another state, with opposed spins and no net moment, has a gap that is 0.12 eV wider.", "The band gap is indirect, from Γ to a point near k = (0.84, 0, −0.31). Both edges of the gap belong to the minority spin. The least direct gap within one spin lies at a point near k = (0.84, 0, −0.31). Here k is in the reciprocal axes of the conventional cell."]}, "run_times": {"relaxation_and_ground_state": ["The learned potential PET-MAD, first guess at the structure, which DFT may not use (14 atoms): 18 s on 4 vCPUs (AMD EPYC).", "r²SCAN single point, 4 runs (14 atoms): from 9 s (48 k-points, spin-polarised) to 15 s (144 k-points, spin-polarised, light settings) on 4 vCPUs (AMD EPYC), summing to 46 s.", "r²SCAN single point, 11 runs (spin-polarised): from 10 s (28 atoms, 50 k-points, light settings) to 34 s (28 atoms, 144 k-points) on 16 vCPUs (AMD EPYC), summing to 3.7 min.", "r²SCAN relaxation, 3 runs (spin-polarised): from 19 s (14 atoms, 240 k-points, 6 steps) to 67 s (28 atoms, 80 k-points, 10 steps) on 16 vCPUs (AMD EPYC), summing to 2.2 min.", "r²SCAN single point (14 atoms, 100 k-points, spin-polarised, light settings): 35 s on 4 vCPUs (AMD EPYC).", "r²SCAN single point (28 atoms, 50 k-points, spin-polarised, light settings): 17 s on 16 vCPUs (AMD EPYC).", "r²SCAN single point with band energies, 3 runs (14 atoms, 180 k-points, spin-polarised): from 14 s (bands at 20 k-points) to 68 s (bands at 91 k-points) on 16 vCPUs (AMD EPYC), summing to 1.7 min.", "Together these used 2.2 vCPU-hours."]}}